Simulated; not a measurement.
{"material": "amorphous Si₀.₈Zn₀.₂O₁.₈ on 4H-SiC", "family": "amorphous insulators on GaN and silicon carbide", "design": {"channel": "4H-SiC", "host": "Si", "guest": "Zn", "share": 0.2, "nitrogen": 0}, "what": "one cell of amorphous Si₀.₈Zn₀.₂O₁.₈", "formula": "Zn8O72Si32", "method": "Quenched from the melt with the learned potential PET-MAD, which also gave the vibrations, and relaxed with its cell in r²SCAN (our DFT code). The gap with vibrations is from one snapshot, so its difference from the gap at rest is noisy. A gap is at Γ. It passes over one filled level for every 20 anions, and up to as many empty ones that are spread over fewer than ten atoms. The optical permittivity is from r²SCAN in VASP.", "check_against_measurements": {"summary": "Barriers for holes were compared with 18 photoemission values from three groups, mostly of simple oxides on GaN. A change of insulator within one group's values was 0.63 eV off, against 1.03 eV for predicting no change, but among the metal oxides alone it was hardly better than predicting no change. Barriers for electrons failed the same check (1.6 eV off, no better than no change), and oxynitrides, the interface's own dipole and the other properties are unchecked.", "properties": {"barrier for holes": {"bar": "missed, with an error in a change of 0.63 eV, where 0.5 was allowed and predicting no change gives 1.03", "least_change_taken_as_resolved": "0.65 eV"}}, "failed": {"barrier for electrons": "an error in a change of 1.63 eV, against a bar of 0.50 and 1.60 for predicting no change"}}, "known_limit": "Against 12 measured cases on GaN and SiC, ten of this method's conduction edges were within about 0.8 eV, as often high as low. MgO's was about 3 eV too low, and that of an oxide of Al and Ti 1.5 eV too high. So a change in the barrier for electrons between insulators was no better than predicting none.", "caveats": ["By our own rule, a cell is partly crystallised if its cations' strongest Bragg peak is over half a perfect crystal's. Glassy ones have 0.15 to 0.4 of it, and some lie between.", "The hybrid's gaps of these glasses can miss those of real films by about 2 eV either way. Silica's is 9.9 eV against a measured 8.9 (Afanas'ev and Stesmans, 2000), and MgO's barriers on GaN are 2.3 eV for holes and 0.1 for electrons, against a measured 1.2 and 2.8 (Supardan and colleagues, 2019)."], "quench_ps": 13.8, "partly_crystallised": false, "density_g_cm3": 2.479, "optical_permittivity_zz": 2.223, "gap_ev": {"r2scan": 4.468, "hse06": 5.678, "dielectric_dependent_pbe0": 8.509, "dielectric_dependent_pbe0_with_vibrations": 8.236}, "cations": {"Si": {"anions_around": 4.0, "median_bond_angstrom": 1.622}, "Zn": {"anions_around": 3.5, "median_bond_angstrom": 1.929}}, "largest_force_left_ev_angstrom": 0.051, "structure_from_learned_potential": {"lattice_angstrom": [[12.028, 0.0, 0.0], [0.0, 12.028, 0.0], [0.0, 0.0, 12.028]], "sites_fractional": [["Zn", 0.1088, 0.5848, 0.6461], ["Si", 0.7478, 0.5707, 0.4004], ["O", 0.084, 0.0062, 0.047], ["Si", 0.8226, 0.6363, 0.6999], ["O", 0.8213, 0.126, 0.6451], ["O", 0.7176, 0.5716, 0.7531], ["Zn", 0.4304, 0.3685, 0.3731], ["Si", 0.027, 0.2579, 0.2665], ["Zn", 0.2107, 0.9949, 0.3112], ["O", 0.3256, 0.7541, 0.7109], ["Si", 0.0998, 0.6032, 0.3922], ["O", 0.8711, 0.4409, 0.1126], ["O", 0.1034, 0.7595, 0.7603], ["O", 0.2668, 0.3242, 0.0347], ["O", 0.3672, 0.9541, 0.0621], ["O", 0.1513, 0.5154, 0.7734], ["O", 0.742, 0.3018, 0.1663], ["O", 0.9154, 0.8567, 0.484], ["O", 0.3498, 0.9068, 0.2926], ["Zn", 0.3675, 0.8218, 0.1605], ["O", 0.6267, 0.0264, 0.6117], ["O", 0.94, 0.0692, 0.8939], ["O", 0.5183, 0.6605, 0.745], ["Si", 0.4907, 0.6229, 0.4297], ["O", 0.8, 0.6927, 0.3814], ["Si", 0.447, 0.7281, 0.6545], ["O", 0.1927, 0.7757, 0.1222], ["O", 0.1886, 0.5593, 0.1571], ["O", 0.6214, 0.5901, 0.4435], ["O", 0.0166, 0.2018, 0.5696], ["O", 0.8691, 0.2579, 0.9794], ["Si", 0.2508, 0.6526, 0.0823], ["Zn", 0.5572, 0.029, 0.8401], ["Si", 0.9703, 0.9714, 0.9794], ["O", 0.2203, 0.2888, 0.5582], ["O", 0.4145, 0.2432, 0.4521], ["Si", 0.5615, 0.3888, 0.9414], ["Si", 0.2517, 0.9685, 0.551], ["O", 0.2315, 0.6203, 0.9524], ["Si", 0.5941, 0.9184, 0.5403], ["Si", 0.7926, 0.3425, 0.0459], ["Zn", 0.2896, 0.5078, 0.2724], ["O", 0.0731, 0.6595, 0.5163], ["O", 0.0023, 0.5426, 0.3244], ["O", 0.2113, 0.5336, 0.4045], ["O", 0.0838, 0.3207, 0.1616], ["Si", 0.3805, 0.3117, 0.108], ["O", 0.6275, 0.2377, 0.6592], ["O", 0.4334, 0.6427, 0.5509], ["Si", 0.314, 0.0851, 0.0906], ["Si", 0.3396, 0.2216, 0.5585], ["O", 0.6996, 0.8624, 0.4836], ["O", 0.6933, 0.38, 0.9678], ["O", 0.311, 0.0879, 0.5653], ["Si", 0.0129, 0.0144, 0.164], ["Si", 0.3277, 0.9675, 0.9266], ["O", 0.1536, 0.9679, 0.4573], ["Si", 0.9057, 0.4474, 0.5729], ["Si", 0.2221, 0.8274, 0.7558], ["O", 0.0206, 0.6329, 0.915], ["Si", 0.692, 0.1209, 0.6821], ["O", 0.8814, 0.7249, 0.781], ["O", 0.85, 0.336, 0.6197], ["O", 0.4079, 0.2633, 0.6689], ["O", 0.9608, 0.2444, 0.777], ["O", 0.515, 0.952, 0.436], ["O", 0.0015, 0.1278, 0.2343], ["O", 0.9191, 0.5427, 0.6698], ["O", 0.4843, 0.3733, 0.0484], ["O", 0.984, 0.7147, 0.1485], ["Si", 0.9962, 0.7446, 0.8464], ["Si", 0.5849, 0.5474, 0.7647], ["O", 0.3587, 0.3642, 0.2279], ["O", 0.4309, 0.959, 0.8451], ["O", 0.3332, 0.8685, 0.5065], ["O", 0.6864, 0.0897, 0.8125], ["O", 0.5488, 0.4423, 0.6847], ["Si", 0.0961, 0.2937, 0.5089], ["O", 0.2784, 0.0902, 0.9569], ["Si", 0.8078, 0.7831, 0.4842], ["Si", 0.1279, 0.55, 0.8986], ["O", 0.4098, 0.1785, 0.1096], ["Si", 0.4181, 0.8659, 0.4003], ["O", 0.4379, 0.5243, 0.3575], ["Si", 0.9133, 0.2224, 0.6536], ["O", 0.5278, 0.2974, 0.847], ["O", 0.524, 0.8351, 0.6223], ["O", 0.0811, 0.2317, 0.9601], ["O", 0.2395, 0.8774, 0.8802], ["Si", 0.0826, 0.7783, 0.2051], ["O", 0.093, 0.4465, 0.9801], ["O", 0.1199, 0.7321, 0.3295], ["Si", 0.8193, 0.3926, 0.2342], ["O", 0.4709, 0.7447, 0.3704], ["O", 0.103, 0.2647, 0.377], ["O", 0.7483, 0.4887, 0.2922], ["O", 0.978, 0.8548, 0.9181], ["Zn", 0.0629, 0.826, 0.4628], ["O", 0.0625, 0.9126, 0.2412], ["O", 0.819, 0.4971, 0.4869], ["Si", 0.9639, 0.2014, 0.9027], ["O", 0.9117, 0.3217, 0.3009], ["O", 0.2284, 0.0893, 0.1902], ["Si", 0.5268, 0.3104, 0.7113], ["O", 0.8976, 0.9782, 0.0972], ["O", 0.7851, 0.7047, 0.5934], ["O", 0.0333, 0.4143, 0.5351], ["Zn", 0.0095, 0.5582, 0.1656], ["O", 0.3786, 0.6757, 0.1118], ["O", 0.5509, 0.5116, 0.8897], ["Si", 0.1333, 0.3305, 0.0351], ["O", 0.202, 0.9286, 0.6691]]}, "structure_after_r2scan": {"lattice_angstrom": [[11.929, -0.065, 0.275], [-0.065, 11.878, -0.382], [0.275, -0.382, 12.185]], "sites_fractional": [["Zn", 0.1155, 0.5895, 0.6398], ["Si", 0.7536, 0.5623, 0.4134], ["O", 0.0854, 0.0146, 0.0553], ["Si", 0.8179, 0.6511, 0.7104], ["O", 0.8148, 0.1313, 0.6211], ["O", 0.7136, 0.5819, 0.7616], ["Zn", 0.4086, 0.3612, 0.36], ["Si", 0.0312, 0.2674, 0.2589], ["Zn", 0.2123, 0.9912, 0.3226], ["O", 0.3185, 0.7512, 0.7044], ["Si", 0.1094, 0.6093, 0.3879], ["O", 0.8707, 0.4447, 0.1097], ["O", 0.0996, 0.7599, 0.7623], ["O", 0.2707, 0.3144, 0.0231], ["O", 0.371, 0.9416, 0.0661], ["O", 0.1577, 0.5166, 0.7584], ["O", 0.7415, 0.2999, 0.1505], ["O", 0.9169, 0.8627, 0.5071], ["O", 0.3507, 0.8947, 0.2989], ["Zn", 0.3582, 0.812, 0.1611], ["O", 0.6175, 0.0235, 0.6172], ["O", 0.9345, 0.0571, 0.9048], ["O", 0.5109, 0.6675, 0.7501], ["Si", 0.4946, 0.6139, 0.4324], ["O", 0.8189, 0.6811, 0.4054], ["Si", 0.4443, 0.722, 0.6546], ["O", 0.1848, 0.7696, 0.121], ["O", 0.1665, 0.5471, 0.1456], ["O", 0.6262, 0.5934, 0.4533], ["O", 0.0112, 0.2082, 0.5459], ["O", 0.8713, 0.2669, 0.9571], ["Si", 0.2342, 0.6397, 0.08], ["Zn", 0.5677, 0.0309, 0.8362], ["Si", 0.9716, 0.9718, 0.9926], ["O", 0.2157, 0.295, 0.551], ["O", 0.4063, 0.2403, 0.4424], ["Si", 0.5615, 0.3962, 0.9366], ["Si", 0.2492, 0.9721, 0.559], ["O", 0.2328, 0.6138, 0.9479], ["Si", 0.5907, 0.9135, 0.5391], ["Si", 0.7926, 0.3483, 0.0342], ["Zn", 0.3171, 0.5353, 0.25], ["O", 0.0872, 0.6663, 0.5163], ["O", 0.0082, 0.541, 0.3328], ["O", 0.2291, 0.5527, 0.3825], ["O", 0.0812, 0.3143, 0.1445], ["Si", 0.3783, 0.3106, 0.1004], ["O", 0.6215, 0.2422, 0.6453], ["O", 0.4314, 0.6288, 0.5536], ["Si", 0.3215, 0.0778, 0.1006], ["Si", 0.3352, 0.2276, 0.5541], ["O", 0.7007, 0.8581, 0.4817], ["O", 0.6936, 0.3897, 0.9636], ["O", 0.3084, 0.094, 0.5725], ["Si", 0.0139, 0.0168, 0.1739], ["Si", 0.3384, 0.9571, 0.9325], ["O", 0.1524, 0.9714, 0.4689], ["Si", 0.9044, 0.4522, 0.5811], ["Si", 0.2186, 0.83, 0.756], ["O", 0.021, 0.6237, 0.909], ["Si", 0.6874, 0.129, 0.6716], ["O", 0.8765, 0.7339, 0.8004], ["O", 0.8626, 0.3452, 0.6465], ["O", 0.4019, 0.2784, 0.6609], ["O", 0.9698, 0.2063, 0.7612], ["O", 0.5157, 0.9459, 0.4381], ["O", 0.0067, 0.1324, 0.2469], ["O", 0.9177, 0.5621, 0.6669], ["O", 0.4844, 0.3745, 0.0437], ["O", 0.9717, 0.7138, 0.1629], ["Si", 0.9963, 0.7404, 0.8553], ["Si", 0.5799, 0.5566, 0.7706], ["O", 0.347, 0.3716, 0.2177], ["O", 0.4482, 0.9463, 0.8542], ["O", 0.329, 0.8682, 0.51], ["O", 0.6873, 0.1119, 0.8021], ["O", 0.5487, 0.4509, 0.6854], ["Si", 0.0958, 0.3036, 0.4976], ["O", 0.2891, 0.0811, 0.9699], ["Si", 0.8102, 0.7846, 0.5009], ["Si", 0.1315, 0.542, 0.8865], ["O", 0.4138, 0.1791, 0.1127], ["Si", 0.4169, 0.858, 0.4035], ["O", 0.4536, 0.5133, 0.3513], ["Si", 0.9154, 0.2195, 0.6444], ["O", 0.5261, 0.3058, 0.8376], ["O", 0.5196, 0.8288, 0.6172], ["O", 0.0845, 0.2189, 0.9432], ["O", 0.2439, 0.8744, 0.881], ["Si", 0.0748, 0.7792, 0.2111], ["O", 0.1014, 0.4321, 0.956], ["O", 0.117, 0.7394, 0.3297], ["Si", 0.817, 0.3889, 0.2259], ["O", 0.4698, 0.7337, 0.3771], ["O", 0.1081, 0.2885, 0.3645], ["O", 0.7507, 0.4847, 0.2986], ["O", 0.9886, 0.8472, 0.9405], ["Zn", 0.0639, 0.8281, 0.4758], ["O", 0.0613, 0.9171, 0.246], ["O", 0.8109, 0.4817, 0.4977], ["Si", 0.9657, 0.189, 0.8906], ["O", 0.9095, 0.3248, 0.2889], ["O", 0.2377, 0.081, 0.2043], ["Si", 0.5225, 0.3189, 0.7047], ["O", 0.8975, 0.9794, 0.1114], ["O", 0.7765, 0.7228, 0.6146], ["O", 0.0342, 0.4251, 0.5356], ["Zn", 0.0007, 0.5561, 0.1767], ["O", 0.3592, 0.6519, 0.1302], ["O", 0.5467, 0.5211, 0.8942], ["Si", 0.1363, 0.3225, 0.0189], ["O", 0.2008, 0.9337, 0.678]]}, "run_times": ["r²SCAN and HSE06 on the channel's crystal in our DFT code (8 atoms): 8 s on 16 vCPUs (Intel Xeon).", "melt, quench and vibrations of the glass with PET-MAD, 6 runs (112 atoms): 1,899 to 2,480 s each on 4 vCPUs (AMD EPYC).", "r²SCAN relaxation of the glass in our DFT code, 6 runs (112 atoms): 128 to 332 s each on 16 vCPUs (AMD EPYC).", "levels of the glass in our DFT code, once with HSE06 and twice with dielectric-dependent PBE0, 6 runs (112 atoms): 210 to 525 s each on 16 vCPUs (AMD EPYC, Intel Xeon).", "melt and quench of the insulator on the channel with PET-MAD, 10 runs (292 atoms): 626 to 8,616 s each on 16 vCPUs (AMD EPYC, Intel Xeon).", "r²SCAN relaxation of the stack in our DFT code, 10 runs (388 atoms): 151 to 370 s each on 16 vCPUs (AMD EPYC, Intel Xeon)."]}